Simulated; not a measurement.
{"subject": "a clean grain boundary", "material": "Ir (fcc)", "boundary": "Σ25 (430)[001] symmetric tilt boundary", "method": "Plane-wave PAW DFT in our DFT code, at 0 K, without vibrations or spin–orbit coupling. The cell is a periodic bicrystal of 126 atoms, with two equivalent boundaries about 12 Å apart. r²SCAN relaxed its atoms (to 0.01 eV/Å, from a shaken start in place of the program's test for saddles) and its third vector, with the other two held at r²SCAN's bulk lattice. The boundary's energy is the bicrystal's excess over the perfect crystal, on the same k-points in the plane. The work of separation is the energy to part one boundary into two faces in the same repeat, so it has no plastic work and no larger reconstruction. The faces are as the cut leaves them, and may keep part of the boundary. r²SCAN relaxed the faces on a coarser mesh, and their energy is on the bicrystal's. The values in PBEsol and RPBE are single points on r²SCAN's structures, scaled evenly to each method's own bulk volume. The bicrystal's mesh has 48 k-points, a Gaussian smearing of 0.15 eV is extrapolated to none, and the smooth cutoff's middle is 570 eV in r²SCAN, 450 eV in PBEsol and 450 eV in RPBE. The search for lower electronic states was on for these energies.", "search": "Potentials only proposed the structures. 3,299 trials, many with annealing, varied the grains' slide and the boundary's number of atoms, in repeats of up to 2 coincidence cells. Most ran on the learned potential NEP89, and the learned potential PET-MAD ranked the best. The first two searches, which were independent, ended on the same energy. r²SCAN relaxed 5 candidates, and this is the lowest that ended soundly, or the simplest within 0.003 J/m² plus 0.7% of it. The cut is the weakest that the potential found among 115 flat and wavy ones, with the two weakest compared in r²SCAN.", "lab_check": "This sort missed its lab check, of clean boundaries in metals. The median of three of our higher-energy boundaries stood for a polycrystal. The energies were measured hot, and ours are at 0 K. Works of separation are unchecked.", "our_tests": "These are of samples from all our crystals. Of 62 boundaries searched again, about three times as long and from other seeds, 4 fell by 3 to 5% in energy and no other by over 1%. In 30, grains 1.7 times as thick changed the energy by 1.3% on average (at most 6.5%), and the excess volume by 0.03 Å (10% of its mean). Relaxing 13 again, with no symmetry and the program's own tolerances and test for saddles, left 12 within 0.5%, while one grain of the other transformed. On six, VASP's r²SCAN was within 3% of our DFT code's in the work of separation, and in the energy within 4%, or 0.003 J/m² for a twin of 0.02.", "geometry": {"relation": "The upper grain is the lower one turned by 180° about the boundary's normal.", "disorientation_deg": 16.3, "lower_grain's_directions": {"x": "[001]", "y": "[3-40]"}, "r²SCAN_lattice_constants_A": [3.845, 3.845, 3.845], "in_series": ["symmetric tilt about [001], at 73.7° (the tilt angle, which is 0° on (100))"]}, "boundary_energy_J_m2": {"r²SCAN": 1.792, "PBEsol": 1.925, "RPBE": 1.631}, "work_of_separation_J_m2": {"r²SCAN": 4.66, "PBEsol": 4.97, "RPBE": 3.78}, "agreement": "The methods agree on the sign of the boundary's energy, and span 16% of r²SCAN's value. The methods agree on the sign of the work of separation, and span 26% of r²SCAN's value.", "r²SCAN_form": {"about": "A bond joins atoms within 3.28 Å. An atom is disturbed if its nearest shells, of twelve or more atoms, lie, as a root mean square, over a tenth of the shortest bond from their places in either grain. A hole's radius is the distance from its middle to the nearest nucleus. Counts are for one boundary.", "excess_volume_A3_per_A2": 0.35, "repeat_in_coincidence_cells": 2, "repeat's_area_A2": 73.9, "the_boundary's_plane_is": "no mirror or glide plane", "disturbed_atoms_per_nm2": 29.8, "net_bonds_missing_per_nm2": 21.6, "bonds_cut_in_separation_per_nm2": 44.6, "shortest_distances_A": {"bicrystal": {"Ir–Ir": 2.37}, "bulk": {"Ir–Ir": 2.72}}, "roomiest_hole's_radius_A": {"bicrystal": 2.17, "bulk": 1.92}}, "r²SCAN_sites": {"about": "The 12 most disturbed of the boundary's unlike sites, and then the bulk's.", "columns": ["element", "height_over_the_boundary_A", "in_each_repeat", "bonds", "shortest_bond_A", "mean_bond_A", "voronoi_volume_A3", "bader_charge_e"], "rows": [["Ir", -0.07, 1, 8, 2.37, 2.64, 15.9, -0.01], ["Ir", -0.07, 1, 9, 2.37, 2.73, 16.4, 0.01], ["Ir", -0.77, 1, 10, 2.67, 2.79, 17.2, -0.03], ["Ir", -1.37, 1, 11, 2.47, 2.71, 14.6, -0.02], ["Ir", 1.1, 1, 10, 2.47, 2.7, 15.5, -0.01], ["Ir", 1.1, 1, 11, 2.47, 2.71, 14.6, -0.03], ["Ir", 2.2, 1, 10, 2.49, 2.66, 14.7, -0.02], ["Ir", 2.12, 1, 10, 2.56, 2.69, 15.2, -0.03], ["Ir", -1.37, 1, 10, 2.47, 2.65, 14.5, -0.02], ["Ir", -2.33, 1, 11, 2.61, 2.7, 14.7, -0.01], ["Ir", 1.64, 1, 10, 2.55, 2.72, 15.7, -0.01], ["Ir", -2.39, 1, 11, 2.53, 2.69, 14.3, -0.01], ["Ir", "bulk", null, 12, 2.72, 2.72, 14.2, 0.0]]}, "r²SCAN_other_forms": [{"repeat_in_coincidence_cells": 2, "boundary_energy_J_m2": 1.823, "excess_volume_A3_per_A2": 0.34}, {"repeat_in_coincidence_cells": 1, "boundary_energy_J_m2": 1.848, "excess_volume_A3_per_A2": 0.33}], "r²SCAN_structure": {"about": "The relaxed bicrystal, in Cartesian Å. One boundary lies at z = 12.46, and the other at about 0.", "cell": [[7.69, 0.0, 0.0], [-1.922, 9.612, 0.0], [0.0, 0.0, 24.921]], "atoms": ["Ir -0.95 6.88 1.10", "Ir 2.88 6.88 1.10", "Ir 0.96 0.02 1.25", "Ir 4.82 0.01 1.25", "Ir 0.97 2.70 1.58", "Ir 4.83 2.66 1.64", "Ir 4.84 5.36 2.12", "Ir 0.93 5.39 2.20", "Ir 4.82 8.06 2.50", "Ir 0.96 8.07 2.50", "Ir 2.89 1.19 2.75", "Ir 6.74 1.17 2.77", "Ir 6.74 3.82 3.19", "Ir 2.89 3.82 3.20", "Ir -0.96 6.52 3.68", "Ir 2.90 6.51 3.69", "Ir 2.89 9.24 3.97", "Ir -0.94 9.24 3.98", "Ir 0.97 2.30 4.32", "Ir 4.81 2.30 4.33", "Ir 4.82 4.98 4.76", "Ir 0.96 4.98 4.80", "Ir 0.98 7.69 5.18", "Ir 4.80 7.69 5.18", "Ir 6.73 0.77 5.51", "Ir 2.89 0.76 5.51", "Ir 6.74 3.44 5.87", "Ir 2.89 3.45 5.87", "Ir 2.89 6.15 6.34", "Ir -0.95 6.16 6.35", "Ir -0.95 8.84 6.69", "Ir 2.89 8.84 6.70", "Ir 0.97 1.91 7.02", "Ir 4.81 1.91 7.02", "Ir 4.81 4.62 7.44", "Ir 0.97 4.62 7.46", "Ir 0.97 7.31 7.88", "Ir 4.81 7.32 7.89", "Ir 6.73 0.37 8.22", "Ir 2.89 0.37 8.22", "Ir 6.74 3.08 8.51", "Ir 2.89 3.10 8.53", "Ir 2.89 5.78 9.01", "Ir -0.96 5.79 9.01", "Ir -0.96 8.46 9.42", "Ir 2.89 8.41 9.47", "Ir 4.81 1.52 9.70", "Ir 0.97 1.53 9.70", "Ir 4.85 4.23 10.07", "Ir 0.95 4.26 10.13", "Ir 0.94 6.94 10.59", "Ir 4.81 6.89 10.65", "Ir 0.96 9.60 10.95", "Ir 4.82 9.57 10.96", "Ir 6.74 2.65 11.09", "Ir 2.90 2.71 11.10", "Ir -0.94 5.33 11.69", "Ir 2.86 8.11 12.30", "Ir 0.96 1.26 12.33", "Ir 4.81 1.24 12.33", "Ir -0.96 8.09 12.35", "Ir 4.13 4.94 12.39", "Ir 1.78 5.26 12.39", "Ir 6.72 2.73 13.56", "Ir 2.88 2.74 13.56", "Ir 4.81 9.59 13.71", "Ir 0.95 9.60 13.71", "Ir 4.80 6.92 14.04", "Ir 0.93 6.95 14.10", "Ir 0.92 4.25 14.58", "Ir 4.84 4.22 14.66", "Ir 0.95 1.55 14.96", "Ir 4.81 1.54 14.96", "Ir 2.88 8.42 15.21", "Ir -0.98 8.44 15.23", "Ir -0.97 5.79 15.65", "Ir 2.88 5.79 15.66", "Ir 6.73 3.09 16.14", "Ir 2.87 3.10 16.15", "Ir 2.88 0.37 16.43", "Ir 6.71 0.38 16.44", "Ir 4.80 7.32 16.78", "Ir 0.95 7.32 16.79", "Ir 0.95 4.63 17.23", "Ir 4.80 4.63 17.26", "Ir 4.79 1.93 17.64", "Ir 0.96 1.93 17.64", "Ir -0.97 8.85 17.97", "Ir 2.87 8.85 17.97", "Ir -0.97 6.17 18.33", "Ir 2.88 6.16 18.33", "Ir 2.88 3.46 18.80", "Ir 6.72 3.46 18.81", "Ir 6.72 0.78 19.15", "Ir 2.88 0.77 19.16", "Ir 4.80 7.70 19.48", "Ir 0.96 7.70 19.49", "Ir 0.95 4.99 19.90", "Ir 4.80 4.99 19.92", "Ir 4.79 2.30 20.34", "Ir 0.96 2.30 20.35", "Ir -0.97 9.24 20.68", "Ir 2.88 9.24 20.68", "Ir -0.97 6.54 20.97", "Ir 2.87 6.52 20.99", "Ir 2.88 3.83 21.47", "Ir 6.72 3.82 21.47", "Ir 6.73 1.16 21.88", "Ir 2.88 1.20 21.93", "Ir 0.96 8.09 22.16", "Ir 4.80 8.08 22.16", "Ir 0.91 5.38 22.53", "Ir 4.82 5.36 22.59", "Ir 4.83 2.67 23.05", "Ir 0.95 2.72 23.11", "Ir 4.81 0.01 23.41", "Ir 0.95 0.05 23.42", "Ir -0.97 6.96 23.55", "Ir 2.87 6.91 23.56", "Ir 6.70 4.28 24.15", "Ir 2.91 1.50 24.76", "Ir 4.80 8.35 24.79", "Ir 0.96 8.38 24.79", "Ir 6.73 1.53 24.81", "Ir 1.64 4.67 24.85", "Ir 3.98 4.35 24.85"]}, "run_times": ["search for the boundary's low forms, on the learned potential NEP89 (in LAMMPS) and the learned potential PET-MAD, 2 runs: 758 to 760 s each on 16 vCPUs (AMD EPYC, Intel Xeon).", "r²SCAN relaxation of the bulk, in our DFT code (1 atoms): 14 s on 16 vCPUs (AMD EPYC).", "r²SCAN relaxation of one form of the boundary, with single points of it and of the perfect crystal, in our DFT code, 3 runs (62 to 126 atoms): 278 to 1,092 s each on 16 vCPUs (AMD EPYC).", "r²SCAN relaxation of one form of the boundary, with single points of it and of the perfect crystal, in our DFT code, 2 runs (130 atoms): 567 to 707 s each on 32 vCPUs (AMD EPYC).", "r²SCAN single points of the bicrystal and the perfect crystal, in our DFT code, 2 runs (122 to 126 atoms): 1,608 to 2,241 s each on 32 vCPUs (AMD EPYC).", "search for the weakest cut, on the learned potential PET-MAD (126 atoms): 207 s on 16 vCPUs (AMD EPYC).", "r²SCAN relaxation and single point of the cleaved cell, in our DFT code, 2 runs (126 atoms): 4,061 to 4,411 s each on 32 vCPUs (AMD EPYC, Intel Xeon).", "r²SCAN relaxation and single point of the cleaved cell, in our DFT code, in which at least one calculation stopped for want of memory (126 atoms): 2,398 s on 32 vCPUs (AMD EPYC).", "PBEsol relaxation of the bulk, in our DFT code (1 atoms): 16 s on 16 vCPUs (AMD EPYC).", "PBEsol single points of the bicrystal and the perfect crystal, in our DFT code, in which at least one calculation stopped for want of memory: 1,214 s on 16 vCPUs (AMD EPYC).", "PBEsol single points of the bicrystal and the perfect crystal, in our DFT code (126 atoms): 1,053 s on 32 vCPUs (AMD EPYC).", "PBEsol single point of the cleaved cell, in our DFT code (126 atoms): 818 s on 32 vCPUs (AMD EPYC).", "RPBE relaxation of the bulk, in our DFT code (1 atoms): 12 s on 16 vCPUs (AMD EPYC).", "RPBE single points of the bicrystal and the perfect crystal, in our DFT code, in which at least one calculation stopped for want of memory: 1,374 s on 16 vCPUs (AMD EPYC).", "RPBE single points of the bicrystal and the perfect crystal, in our DFT code (126 atoms): 1,166 s on 32 vCPUs (AMD EPYC).", "RPBE single point of the cleaved cell, in our DFT code (126 atoms): 940 s on 32 vCPUs (AMD EPYC).", "r²SCAN single points of the bicrystal and the perfect crystal, in our DFT code (62 atoms): 1,558 s on 16 vCPUs (AMD EPYC)."]}